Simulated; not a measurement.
{"series": "Ions by the loss of X from ZrX, in the gas", "what_changes": "the ligand X", "about": "These values are gathered from the members' own records, and the series may have further members that aren't given here. A pair of members is compared in the methods that have both. The methods disagree on it if two put it in opposite orders, each by more than any stated margin, and it's otherwise too close to tell if one is within that margin. Signs are counted likewise. A percentage is null where the mean size is within the margin. Agreement between methods doesn't show that they're right.", "quantities": [{"quantity": "the threshold at 0 K of dissociative attachment, with the electron on what is lost, in eV", "methods_and_checks": ["A threshold is the least energy that an electron has to bring for the parts at rest, with no barrier or resonance calculated, and a negative one means that the step gives out energy. Single points in PySCF, in a triple-zeta basis with diffuse functions (quadruple zeta for CCSD(T)), on ωB97X-D3(BJ) structures, with a shared spin–orbit shift and, unless the value is vertical, zero-point energy. A member may never have been made. Each ion has the lowest form that any start reached. Other isomers weren't searched for, and may lie lower. Thresholds of attachment aren't checked against measurements."], "members": [{"member": "e⁻ + ZrCp → Zr + Cp⁻ (X = Cp)", "note": "The doublet of ZrCp lies too close to its quartet to be sure of its spin. One determinant may give only part of the spin–orbit lowering of the free Zr, so thresholds that produce it may be too high.", "ωB97M-V": 2.2, "PBE0-D3(BJ)": 2.71, "r²SCAN-D4": 2.6, "B2GP-PLYP-D3(BJ)": 2.26, "CCSD(T)": 2.22}, {"member": "e⁻ + Zr(MeCp) → Zr + MeCp⁻ (X = MeCp, methylcyclopentadienyl)", "note": "The methods disagree on the spin of Zr(MeCp): the doublet is lower in B2GP-PLYP-D3(BJ), by up to 0.07 eV. The relaxed Zr(MeCp) is taken as the quartet in every method. In B2GP-PLYP-D3(BJ), Zr(MeCp) slid away from the electronic state that it started in. Its own record has more doubts.", "ωB97M-V": 2.28, "PBE0-D3(BJ)": 2.8, "r²SCAN-D4": 2.69, "B2GP-PLYP-D3(BJ)": 2.25, "CCSD(T)": 2.32}, {"member": "e⁻ + ZrH → Zr + H⁻ (X = H)", "note": "The doublet of ZrH lies too close to its quartet to be sure of its spin. One determinant may give only part of the spin–orbit lowering of the free Zr, so thresholds that produce it may be too high.", "ωB97M-V": 1.74, "PBE0-D3(BJ)": 2.23, "r²SCAN-D4": 2.21, "B2GP-PLYP-D3(BJ)": 1.88, "CCSD(T)": 1.63}, {"member": "e⁻ + ZrMe → Zr + CH3⁻ (X = Me)", "note": "The methods disagree on the spin of ZrMe: the quartet is lower in PBE0-D3(BJ) and r²SCAN-D4, by up to 0.15 eV. The relaxed ZrMe is taken as the doublet in every method. In the reference determinant of CCSD(T), ZrMe is a mixture of spins (⟨S²⟩ is 1.03, against 0.75 for a pure doublet), which makes CCSD(T) and B2GP-PLYP-D3(BJ) less sure. Its own record has more doubts.", "ωB97M-V": 2.55, "PBE0-D3(BJ)": 2.82, "r²SCAN-D4": 2.78, "B2GP-PLYP-D3(BJ)": 2.55, "CCSD(T)": 2.52}, {"member": "e⁻ + ZrEt → Zr + C2H5⁻ (X = Et)", "note": "The methods disagree on the spin of ZrEt: the quartet is lower in PBE0-D3(BJ) and r²SCAN-D4, by up to 0.14 eV. The relaxed ZrEt is taken as the doublet in every method. One determinant may give only part of the spin–orbit lowering of the free Zr, so thresholds that produce it may be too high.", "ωB97M-V": 2.58, "PBE0-D3(BJ)": 2.87, "r²SCAN-D4": 2.83, "B2GP-PLYP-D3(BJ)": 2.64, "CCSD(T)": 2.61}, {"member": "e⁻ + ZrF → Zr + F⁻ (X = F)", "note": "The methods disagree on the spin of ZrF: the quartet is lower in PBE0-D3(BJ) and r²SCAN-D4, by up to 0.18 eV. The relaxed ZrF is taken as the doublet in every method. In the reference determinant of B2GP-PLYP-D3(BJ), ZrF is a mixture of spins (⟨S²⟩ is 0.92, against 0.75 for a pure doublet), which makes B2GP-PLYP-D3(BJ) less sure. Its own record has more doubts.", "ωB97M-V": 3.02, "PBE0-D3(BJ)": 3.06, "r²SCAN-D4": 3.21, "B2GP-PLYP-D3(BJ)": 2.95, "CCSD(T)": 3.09}, {"member": "e⁻ + ZrCl → Zr + Cl⁻ (X = Cl)", "note": "The doublet of ZrCl lies too close to its quartet to be sure of its spin. One determinant may give only part of the spin–orbit lowering of the free Zr, so thresholds that produce it may be too high.", "ωB97M-V": 1.05, "PBE0-D3(BJ)": 1.49, "r²SCAN-D4": 1.52, "B2GP-PLYP-D3(BJ)": 1.11, "CCSD(T)": 0.96}, {"member": "e⁻ + ZrBr → Zr + Br⁻ (X = Br)", "note": "The doublet of ZrBr lies too close to its quartet to be sure of its spin. One determinant may give only part of the spin–orbit lowering of the free Zr, so thresholds that produce it may be too high.", "ωB97M-V": 0.67, "PBE0-D3(BJ)": 1.12, "r²SCAN-D4": 1.14, "B2GP-PLYP-D3(BJ)": 0.79, "CCSD(T)": 0.56}, {"member": "e⁻ + ZrI → Zr + I⁻ (X = I)", "note": "The doublet of ZrI lies too close to its quartet to be sure of its spin. One determinant may give only part of the spin–orbit lowering of the free Zr, so thresholds that produce it may be too high.", "ωB97M-V": 0.19, "PBE0-D3(BJ)": 0.66, "r²SCAN-D4": 0.66, "B2GP-PLYP-D3(BJ)": 0.41, "CCSD(T)": 0.09}, {"member": "e⁻ + Zr(NH2) → Zr + NH2⁻ (X = NH2, amido)", "note": "The methods disagree on the spin of Zr(NH2): the quartet is lower in PBE0-D3(BJ) and r²SCAN-D4, by up to 0.06 eV. The relaxed Zr(NH2) is taken as the doublet in every method. In the reference determinant of B2GP-PLYP-D3(BJ), Zr(NH2) is a mixture of spins (⟨S²⟩ is 0.93, against 0.75 for a pure doublet), which makes B2GP-PLYP-D3(BJ) less sure. Its own record has more doubts.", "ωB97M-V": 3.29, "PBE0-D3(BJ)": 3.47, "r²SCAN-D4": 3.41, "B2GP-PLYP-D3(BJ)": 3.28, "CCSD(T)": 3.31}, {"member": "e⁻ + Zr(NMe2) → Zr + NMe2⁻ (X = NMe2, dimethylamido)", "note": "The methods disagree on the spin of Zr(NMe2): the quartet is lower in r²SCAN-D4, by up to 0.06 eV. The relaxed Zr(NMe2) is taken as the doublet in every method. One determinant may give only part of the spin–orbit lowering of the free Zr, so thresholds that produce it may be too high.", "ωB97M-V": 2.96, "PBE0-D3(BJ)": 3.11, "r²SCAN-D4": 3.01, "B2GP-PLYP-D3(BJ)": 3.08, "CCSD(T)": 3.12}, {"member": "e⁻ + Zr(NEtMe) → Zr + NEtMe⁻ (X = NEtMe, ethylmethylamido)", "note": "The methods disagree on the spin of Zr(NEtMe): the quartet is lower in PBE0-D3(BJ) and r²SCAN-D4, by up to 0.09 eV. The relaxed Zr(NEtMe) is taken as the doublet in every method. One determinant may give only part of the spin–orbit lowering of the free Zr, so thresholds that produce it may be too high.", "ωB97M-V": 2.82, "PBE0-D3(BJ)": 2.98, "r²SCAN-D4": 2.88, "B2GP-PLYP-D3(BJ)": 2.94, "CCSD(T)": 2.98}, {"member": "e⁻ + Zr(NEt2) → Zr + NEt2⁻ (X = NEt2, diethylamido)", "note": "The methods disagree on the spin of Zr(NEt2): the quartet is lower in PBE0-D3(BJ) and r²SCAN-D4, by up to 0.11 eV. The relaxed Zr(NEt2) is taken as the doublet in every method. One determinant may give only part of the spin–orbit lowering of the free Zr, so thresholds that produce it may be too high.", "ωB97M-V": 2.71, "PBE0-D3(BJ)": 2.88, "r²SCAN-D4": 2.76, "B2GP-PLYP-D3(BJ)": 2.84, "CCSD(T)": 2.87}, {"member": "e⁻ + Zr(OH) → Zr + OH⁻ (X = OH, hydroxo)", "note": "In the reference determinant of B2GP-PLYP-D3(BJ), Zr(OH) is a mixture of spins (⟨S²⟩ is 0.98, against 0.75 for a pure doublet), which makes B2GP-PLYP-D3(BJ) less sure. One determinant may give only part of the spin–orbit lowering of the free Zr, so thresholds that produce it may be too high.", "ωB97M-V": 3.48, "PBE0-D3(BJ)": 3.57, "r²SCAN-D4": 3.57, "B2GP-PLYP-D3(BJ)": 3.43, "CCSD(T)": 3.52}, {"member": "e⁻ + Zr(OMe) → Zr + OCH3⁻ (X = OMe, methoxo)", "note": "In the reference determinant of B2GP-PLYP-D3(BJ), Zr(OMe) is a mixture of spins (⟨S²⟩ is 0.95, against 0.75 for a pure doublet), which makes B2GP-PLYP-D3(BJ) less sure. One determinant may give only part of the spin–orbit lowering of the free Zr, so thresholds that produce it may be too high.", "ωB97M-V": 3.27, "PBE0-D3(BJ)": 3.33, "r²SCAN-D4": 3.31, "B2GP-PLYP-D3(BJ)": 3.33, "CCSD(T)": 3.4}, {"member": "e⁻ + Zr(OEt) → Zr + OEt⁻ (X = OEt, ethoxo)", "note": "In the reference determinant of B2GP-PLYP-D3(BJ), Zr(OEt) is a mixture of spins (⟨S²⟩ is 0.95, against 0.75 for a pure doublet), which makes B2GP-PLYP-D3(BJ) less sure. One determinant may give only part of the spin–orbit lowering of the free Zr, so thresholds that produce it may be too high.", "ωB97M-V": 3.17, "PBE0-D3(BJ)": 3.24, "r²SCAN-D4": 3.18, "B2GP-PLYP-D3(BJ)": 3.23, "CCSD(T)": 3.3}, {"member": "e⁻ + Zr(OiPr) → Zr + OiPr⁻ (X = OiPr, isopropoxo)", "note": "In the reference determinant of B2GP-PLYP-D3(BJ), Zr(OiPr) is a mixture of spins (⟨S²⟩ is 0.95, against 0.75 for a pure doublet), which makes B2GP-PLYP-D3(BJ) less sure. One determinant may give only part of the spin–orbit lowering of the free Zr, so thresholds that produce it may be too high.", "ωB97M-V": 3.11, "PBE0-D3(BJ)": 3.19, "r²SCAN-D4": 3.13, "B2GP-PLYP-D3(BJ)": 3.18, "CCSD(T)": 3.24}, {"member": "e⁻ + Zr(OtBu) → Zr + OtBu⁻ (X = OtBu, tert-butoxo)", "note": "In the reference determinant of B2GP-PLYP-D3(BJ), Zr(OtBu) is a mixture of spins (⟨S²⟩ is 0.94, against 0.75 for a pure doublet), which makes B2GP-PLYP-D3(BJ) less sure. One determinant may give only part of the spin–orbit lowering of the free Zr, so thresholds that produce it may be too high.", "ωB97M-V": 3.11, "PBE0-D3(BJ)": 3.2, "r²SCAN-D4": 3.14, "B2GP-PLYP-D3(BJ)": 3.18, "CCSD(T)": 3.23}, {"member": "e⁻ + Zr(SH) → Zr + SH⁻ (X = SH, sulfanyl)", "note": "The doublet of Zr(SH) lies too close to its quartet to be sure of its spin. One determinant may give only part of the spin–orbit lowering of the free Zr, so thresholds that produce it may be too high.", "ωB97M-V": 1.15, "PBE0-D3(BJ)": 1.67, "r²SCAN-D4": 1.67, "B2GP-PLYP-D3(BJ)": 1.28, "CCSD(T)": 1.06}], "agreement": {"margin": 0.05, "all methods": {"on_each_member's_sign": {"agree": 19, "disagree": 0}, "on_each_pair's_order": {"agree": 155, "disagree": 5, "too_close_to_tell": 11}}, "PBE0-D3(BJ) against ωB97M-V": {"on_each_member's_sign": {"agree": 19, "disagree": 0}, "on_each_pair's_order": {"agree": 163, "disagree": 0, "too_close_to_tell": 8}, "mean_difference": 0.266, "mean_absolute_difference_as_percent_of_the_mean_size": 11.1, "mean_absolute_difference_in_changes_between_members_as_percent_of_their_mean_size": 19.7}, "r²SCAN-D4 against ωB97M-V": {"on_each_member's_sign": {"agree": 19, "disagree": 0}, "on_each_pair's_order": {"agree": 160, "disagree": 3, "too_close_to_tell": 8}, "mean_difference": 0.229, "mean_absolute_difference_as_percent_of_the_mean_size": 9.6, "mean_absolute_difference_in_changes_between_members_as_percent_of_their_mean_size": 20.5}, "B2GP-PLYP-D3(BJ) against ωB97M-V": {"on_each_member's_sign": {"agree": 19, "disagree": 0}, "on_each_pair's_order": {"agree": 162, "disagree": 1, "too_close_to_tell": 8}, "mean_difference": 0.0663, "mean_absolute_difference_as_percent_of_the_mean_size": 3.5, "mean_absolute_difference_in_changes_between_members_as_percent_of_their_mean_size": 7.8}, "CCSD(T) against ωB97M-V": {"on_each_member's_sign": {"agree": 19, "disagree": 0}, "on_each_pair's_order": {"agree": 166, "disagree": 0, "too_close_to_tell": 5}, "mean_difference": 0.0358, "mean_absolute_difference_as_percent_of_the_mean_size": 3.8, "mean_absolute_difference_in_changes_between_members_as_percent_of_their_mean_size": 10.7}}}, {"quantity": "the threshold at 0 K of dissociative ionisation, in eV", "methods_and_checks": ["A threshold is the least energy that an electron has to bring for the parts at rest, with no barrier or resonance calculated, and a negative one means that the step gives out energy. Single points in PySCF, in a triple-zeta basis with diffuse functions (quadruple zeta for CCSD(T)), on ωB97X-D3(BJ) structures, with a shared spin–orbit shift and, unless the value is vertical, zero-point energy. A member may never have been made. Each ion has the lowest form that any start reached. Other isomers weren't searched for, and may lie lower. The check that follows covers only the members that are marked as within it. On 16 measured thresholds of dissociative ionisation (of halomethanes, three hydrides and three carbonyls), ωB97M-V is off by a mean of 0.25 eV (2.1%), which passes the limit of 3% that was set beforehand, as do its trends."], "members": [{"member": "e⁻ + ZrCp → Zr⁺ + Cp + 2 e⁻ (X = Cp)", "note": "The doublet of ZrCp lies too close to its quartet to be sure of its spin. One determinant may give only part of the spin–orbit lowering of the free Zr⁺, so thresholds that produce it may be too high.", "ωB97M-V": 10.54, "PBE0-D3(BJ)": 10.77, "r²SCAN-D4": 10.65, "B2GP-PLYP-D3(BJ)": 10.61, "CCSD(T)": 10.66}, {"member": "e⁻ + Zr(MeCp) → Zr⁺ + MeCp + 2 e⁻ (X = MeCp, methylcyclopentadienyl)", "note": "The methods disagree on the spin of Zr(MeCp): the doublet is lower in B2GP-PLYP-D3(BJ), by up to 0.07 eV. The relaxed Zr(MeCp) is taken as the quartet in every method. In B2GP-PLYP-D3(BJ), Zr(MeCp) slid away from the electronic state that it started in. Its own record has more doubts.", "ωB97M-V": 10.44, "PBE0-D3(BJ)": 10.67, "r²SCAN-D4": 10.55, "B2GP-PLYP-D3(BJ)": 10.42, "CCSD(T)": 10.6}, {"member": "e⁻ + ZrH → Zr⁺ + H + 2 e⁻ (X = H)", "note": "The doublet of ZrH lies too close to its quartet to be sure of its spin. One determinant may give only part of the spin–orbit lowering of the free Zr⁺, so thresholds that produce it may be too high.", "ωB97M-V": 9.06, "PBE0-D3(BJ)": 9.13, "r²SCAN-D4": 9.25, "B2GP-PLYP-D3(BJ)": 8.9, "CCSD(T)": 8.98}, {"member": "e⁻ + ZrMe → Zr⁺ + CH3 + 2 e⁻ (X = Me)", "note": "The methods disagree on the spin of ZrMe: the quartet is lower in PBE0-D3(BJ) and r²SCAN-D4, by up to 0.15 eV. The relaxed ZrMe is taken as the doublet in every method. In the reference determinant of CCSD(T), ZrMe is a mixture of spins (⟨S²⟩ is 1.03, against 0.75 for a pure doublet), which makes CCSD(T) and B2GP-PLYP-D3(BJ) less sure. Its own record has more doubts.", "ωB97M-V": 9.16, "PBE0-D3(BJ)": 9.07, "r²SCAN-D4": 9.01, "B2GP-PLYP-D3(BJ)": 9.02, "CCSD(T)": 9.19}, {"member": "e⁻ + ZrEt → Zr⁺ + C2H5 + 2 e⁻ (X = Et)", "note": "The methods disagree on the spin of ZrEt: the quartet is lower in PBE0-D3(BJ) and r²SCAN-D4, by up to 0.14 eV. The relaxed ZrEt is taken as the doublet in every method. One determinant may give only part of the spin–orbit lowering of the free Zr⁺, so thresholds that produce it may be too high.", "ωB97M-V": 8.89, "PBE0-D3(BJ)": 8.8, "r²SCAN-D4": 8.74, "B2GP-PLYP-D3(BJ)": 8.82, "CCSD(T)": 9.01}, {"member": "e⁻ + ZrF → Zr⁺ + F + 2 e⁻ (X = F)", "note": "The methods disagree on the spin of ZrF: the quartet is lower in PBE0-D3(BJ) and r²SCAN-D4, by up to 0.18 eV. The relaxed ZrF is taken as the doublet in every method. In the reference determinant of B2GP-PLYP-D3(BJ), ZrF is a mixture of spins (⟨S²⟩ is 0.92, against 0.75 for a pure doublet), which makes B2GP-PLYP-D3(BJ) less sure. Its own record has more doubts.", "ωB97M-V": 12.92, "PBE0-D3(BJ)": 12.6, "r²SCAN-D4": 12.85, "B2GP-PLYP-D3(BJ)": 12.82, "CCSD(T)": 13.06}, {"member": "e⁻ + ZrCl → Zr⁺ + Cl + 2 e⁻ (X = Cl)", "note": "The doublet of ZrCl lies too close to its quartet to be sure of its spin. One determinant may give only part of the spin–orbit lowering of the free Zr⁺, so thresholds that produce it may be too high.", "ωB97M-V": 11.2, "PBE0-D3(BJ)": 11.33, "r²SCAN-D4": 11.45, "B2GP-PLYP-D3(BJ)": 11.14, "CCSD(T)": 11.11}, {"member": "e⁻ + ZrBr → Zr⁺ + Br + 2 e⁻ (X = Br)", "note": "The spin–orbit shift, which is only rough for a transition metal's ions, is 0.15 eV for this value. The doublet of ZrBr lies too close to its quartet to be sure of its spin. Its own record has more doubts.", "ωB97M-V": 10.46, "PBE0-D3(BJ)": 10.7, "r²SCAN-D4": 10.82, "B2GP-PLYP-D3(BJ)": 10.54, "CCSD(T)": 10.45}, {"member": "e⁻ + ZrI → Zr⁺ + I + 2 e⁻ (X = I)", "note": "The spin–orbit shift, which is only rough for a transition metal's ions, is 0.28 eV for this value. The doublet of ZrI lies too close to its quartet to be sure of its spin. Its own record has more doubts.", "ωB97M-V": 9.67, "PBE0-D3(BJ)": 9.95, "r²SCAN-D4": 10.02, "B2GP-PLYP-D3(BJ)": 9.84, "CCSD(T)": 9.65}, {"member": "e⁻ + Zr(NH2) → Zr⁺ + NH2 + 2 e⁻ (X = NH2, amido)", "note": "The methods disagree on the spin of Zr(NH2): the quartet is lower in PBE0-D3(BJ) and r²SCAN-D4, by up to 0.06 eV. The relaxed Zr(NH2) is taken as the doublet in every method. In the reference determinant of B2GP-PLYP-D3(BJ), Zr(NH2) is a mixture of spins (⟨S²⟩ is 0.93, against 0.75 for a pure doublet), which makes B2GP-PLYP-D3(BJ) less sure. Its own record has more doubts.", "ωB97M-V": 10.52, "PBE0-D3(BJ)": 10.33, "r²SCAN-D4": 10.31, "B2GP-PLYP-D3(BJ)": 10.45, "CCSD(T)": 10.66}, {"member": "e⁻ + Zr(NMe2) → Zr⁺ + NMe2 + 2 e⁻ (X = NMe2, dimethylamido)", "note": "The methods disagree on the spin of Zr(NMe2): the quartet is lower in r²SCAN-D4, by up to 0.06 eV. The relaxed Zr(NMe2) is taken as the doublet in every method. One determinant may give only part of the spin–orbit lowering of the free Zr⁺, so thresholds that produce it may be too high.", "ωB97M-V": 9.98, "PBE0-D3(BJ)": 9.83, "r²SCAN-D4": 9.77, "B2GP-PLYP-D3(BJ)": 10.06, "CCSD(T)": 10.25}, {"member": "e⁻ + Zr(NEtMe) → Zr⁺ + NEtMe + 2 e⁻ (X = NEtMe, ethylmethylamido)", "note": "The methods disagree on the spin of Zr(NEtMe): the quartet is lower in PBE0-D3(BJ) and r²SCAN-D4, by up to 0.09 eV. The relaxed Zr(NEtMe) is taken as the doublet in every method. One determinant may give only part of the spin–orbit lowering of the free Zr⁺, so thresholds that produce it may be too high.", "ωB97M-V": 9.94, "PBE0-D3(BJ)": 9.8, "r²SCAN-D4": 9.74, "B2GP-PLYP-D3(BJ)": 10.03, "CCSD(T)": 10.23}, {"member": "e⁻ + Zr(NEt2) → Zr⁺ + NEt2 + 2 e⁻ (X = NEt2, diethylamido)", "note": "The methods disagree on the spin of Zr(NEt2): the quartet is lower in PBE0-D3(BJ) and r²SCAN-D4, by up to 0.11 eV. The relaxed Zr(NEt2) is taken as the doublet in every method. One determinant may give only part of the spin–orbit lowering of the free Zr⁺, so thresholds that produce it may be too high.", "ωB97M-V": 9.93, "PBE0-D3(BJ)": 9.78, "r²SCAN-D4": 9.72, "B2GP-PLYP-D3(BJ)": 10.03, "CCSD(T)": 10.23}, {"member": "e⁻ + Zr(OH) → Zr⁺ + OH + 2 e⁻ (X = OH, hydroxo)", "note": "In the reference determinant of B2GP-PLYP-D3(BJ), Zr(OH) is a mixture of spins (⟨S²⟩ is 0.98, against 0.75 for a pure doublet), which makes B2GP-PLYP-D3(BJ) less sure. One determinant may give only part of the spin–orbit lowering of the free Zr⁺, so thresholds that produce it may be too high.", "ωB97M-V": 11.74, "PBE0-D3(BJ)": 11.47, "r²SCAN-D4": 11.54, "B2GP-PLYP-D3(BJ)": 11.68, "CCSD(T)": 11.92}, {"member": "e⁻ + Zr(OMe) → Zr⁺ + OCH3 + 2 e⁻ (X = OMe, methoxo)", "note": "In the reference determinant of B2GP-PLYP-D3(BJ), Zr(OMe) is a mixture of spins (⟨S²⟩ is 0.95, against 0.75 for a pure doublet), which makes B2GP-PLYP-D3(BJ) less sure. One determinant may give only part of the spin–orbit lowering of the free Zr⁺, so thresholds that produce it may be too high.", "ωB97M-V": 11.29, "PBE0-D3(BJ)": 11.03, "r²SCAN-D4": 11.05, "B2GP-PLYP-D3(BJ)": 11.35, "CCSD(T)": 11.57}, {"member": "e⁻ + Zr(OEt) → Zr⁺ + OEt + 2 e⁻ (X = OEt, ethoxo)", "note": "In the reference determinant of B2GP-PLYP-D3(BJ), Zr(OEt) is a mixture of spins (⟨S²⟩ is 0.95, against 0.75 for a pure doublet), which makes B2GP-PLYP-D3(BJ) less sure. One determinant may give only part of the spin–orbit lowering of the free Zr⁺, so thresholds that produce it may be too high. Its own record has more doubts.", "ωB97M-V": 11.27, "PBE0-D3(BJ)": 11.02, "r²SCAN-D4": 11.04, "B2GP-PLYP-D3(BJ)": 11.35, "CCSD(T)": 11.58}, {"member": "e⁻ + Zr(OiPr) → Zr⁺ + OiPr + 2 e⁻ (X = OiPr, isopropoxo)", "note": "In the reference determinant of B2GP-PLYP-D3(BJ), Zr(OiPr) is a mixture of spins (⟨S²⟩ is 0.95, against 0.75 for a pure doublet), which makes B2GP-PLYP-D3(BJ) less sure. One determinant may give only part of the spin–orbit lowering of the free Zr⁺, so thresholds that produce it may be too high.", "ωB97M-V": 11.4, "PBE0-D3(BJ)": 11.14, "r²SCAN-D4": 11.16, "B2GP-PLYP-D3(BJ)": 11.47, "CCSD(T)": 11.69}, {"member": "e⁻ + Zr(OtBu) → Zr⁺ + OtBu + 2 e⁻ (X = OtBu, tert-butoxo)", "note": "In the reference determinant of B2GP-PLYP-D3(BJ), Zr(OtBu) is a mixture of spins (⟨S²⟩ is 0.94, against 0.75 for a pure doublet), which makes B2GP-PLYP-D3(BJ) less sure. One determinant may give only part of the spin–orbit lowering of the free Zr⁺, so thresholds that produce it may be too high.", "ωB97M-V": 11.44, "PBE0-D3(BJ)": 11.19, "r²SCAN-D4": 11.21, "B2GP-PLYP-D3(BJ)": 11.53, "CCSD(T)": 11.74}, {"member": "e⁻ + Zr(SH) → Zr⁺ + SH + 2 e⁻ (X = SH, sulfanyl)", "note": "The doublet of Zr(SH) lies too close to its quartet to be sure of its spin. One determinant may give only part of the spin–orbit lowering of the free Zr⁺, so thresholds that produce it may be too high.", "ωB97M-V": 9.97, "PBE0-D3(BJ)": 10.18, "r²SCAN-D4": 10.24, "B2GP-PLYP-D3(BJ)": 9.98, "CCSD(T)": 9.94}], "agreement": {"margin": 0.05, "all methods": {"on_each_member's_sign": {"agree": 19, "disagree": 0}, "on_each_pair's_order": {"agree": 149, "disagree": 15, "too_close_to_tell": 7}}, "PBE0-D3(BJ) against ωB97M-V": {"on_each_member's_sign": {"agree": 19, "disagree": 0}, "on_each_pair's_order": {"agree": 151, "disagree": 10, "too_close_to_tell": 10}, "mean_difference": -0.0542, "mean_absolute_difference_as_percent_of_the_mean_size": 1.9, "mean_absolute_difference_in_changes_between_members_as_percent_of_their_mean_size": 20.4}, "r²SCAN-D4 against ωB97M-V": {"on_each_member's_sign": {"agree": 19, "disagree": 0}, "on_each_pair's_order": {"agree": 150, "disagree": 11, "too_close_to_tell": 10}, "mean_difference": -0.0368, "mean_absolute_difference_as_percent_of_the_mean_size": 2.0, "mean_absolute_difference_in_changes_between_members_as_percent_of_their_mean_size": 20.8}, "B2GP-PLYP-D3(BJ) against ωB97M-V": {"on_each_member's_sign": {"agree": 19, "disagree": 0}, "on_each_pair's_order": {"agree": 159, "disagree": 1, "too_close_to_tell": 11}, "mean_difference": 0.0116, "mean_absolute_difference_as_percent_of_the_mean_size": 0.8, "mean_absolute_difference_in_changes_between_members_as_percent_of_their_mean_size": 9.1}, "CCSD(T) against ωB97M-V": {"on_each_member's_sign": {"agree": 19, "disagree": 0}, "on_each_pair's_order": {"agree": 160, "disagree": 0, "too_close_to_tell": 11}, "mean_difference": 0.142, "mean_absolute_difference_as_percent_of_the_mean_size": 1.6, "mean_absolute_difference_in_changes_between_members_as_percent_of_their_mean_size": 13.8}}}, {"quantity": "the threshold at 0 K of dissociative attachment, with the electron on what remains, in eV", "methods_and_checks": ["A threshold is the least energy that an electron has to bring for the parts at rest, with no barrier or resonance calculated, and a negative one means that the step gives out energy. Single points in PySCF, in a triple-zeta basis with diffuse functions (quadruple zeta for CCSD(T)), on ωB97X-D3(BJ) structures, with a shared spin–orbit shift and, unless the value is vertical, zero-point energy. A member may never have been made. Each ion has the lowest form that any start reached. Other isomers weren't searched for, and may lie lower. Thresholds of attachment aren't checked against measurements."], "members": [{"member": "e⁻ + ZrCp → Zr⁻ + Cp (X = Cp)", "note": "The doublet of ZrCp lies too close to its quartet to be sure of its spin. One determinant may give only part of the spin–orbit lowering of the free Zr⁻, so thresholds that produce it may be too high.", "ωB97M-V": 3.69, "PBE0-D3(BJ)": 3.84, "r²SCAN-D4": 3.62, "B2GP-PLYP-D3(BJ)": 3.9, "CCSD(T)": 3.72}, {"member": "e⁻ + Zr(MeCp) → Zr⁻ + MeCp (X = MeCp, methylcyclopentadienyl)", "note": "The methods disagree on the spin of Zr(MeCp): the doublet is lower in B2GP-PLYP-D3(BJ), by up to 0.07 eV. The relaxed Zr(MeCp) is taken as the quartet in every method. In B2GP-PLYP-D3(BJ), Zr(MeCp) slid away from the electronic state that it started in. Its own record has more doubts.", "ωB97M-V": 3.59, "PBE0-D3(BJ)": 3.75, "r²SCAN-D4": 3.52, "B2GP-PLYP-D3(BJ)": 3.71, "CCSD(T)": 3.66}, {"member": "e⁻ + ZrH → Zr⁻ + H (X = H)", "note": "The doublet of ZrH lies too close to its quartet to be sure of its spin. One determinant may give only part of the spin–orbit lowering of the free Zr⁻, so thresholds that produce it may be too high.", "ωB97M-V": 2.21, "PBE0-D3(BJ)": 2.21, "r²SCAN-D4": 2.22, "B2GP-PLYP-D3(BJ)": 2.19, "CCSD(T)": 2.04}, {"member": "e⁻ + ZrMe → Zr⁻ + CH3 (X = Me)", "note": "The methods disagree on the spin of ZrMe: the quartet is lower in PBE0-D3(BJ) and r²SCAN-D4, by up to 0.15 eV. The relaxed ZrMe is taken as the doublet in every method. In the reference determinant of CCSD(T), ZrMe is a mixture of spins (⟨S²⟩ is 1.03, against 0.75 for a pure doublet), which makes CCSD(T) and B2GP-PLYP-D3(BJ) less sure. Its own record has more doubts.", "ωB97M-V": 2.31, "PBE0-D3(BJ)": 2.14, "r²SCAN-D4": 1.98, "B2GP-PLYP-D3(BJ)": 2.3, "CCSD(T)": 2.26}, {"member": "e⁻ + ZrEt → Zr⁻ + C2H5 (X = Et)", "note": "The methods disagree on the spin of ZrEt: the quartet is lower in PBE0-D3(BJ) and r²SCAN-D4, by up to 0.14 eV. The relaxed ZrEt is taken as the doublet in every method. One determinant may give only part of the spin–orbit lowering of the free Zr⁻, so thresholds that produce it may be too high.", "ωB97M-V": 2.04, "PBE0-D3(BJ)": 1.87, "r²SCAN-D4": 1.72, "B2GP-PLYP-D3(BJ)": 2.11, "CCSD(T)": 2.08}, {"member": "e⁻ + ZrF → Zr⁻ + F (X = F)", "note": "The methods disagree on the spin of ZrF: the quartet is lower in PBE0-D3(BJ) and r²SCAN-D4, by up to 0.18 eV. The relaxed ZrF is taken as the doublet in every method. In the reference determinant of B2GP-PLYP-D3(BJ), ZrF is a mixture of spins (⟨S²⟩ is 0.92, against 0.75 for a pure doublet), which makes B2GP-PLYP-D3(BJ) less sure. Its own record has more doubts.", "ωB97M-V": 6.07, "PBE0-D3(BJ)": 5.67, "r²SCAN-D4": 5.82, "B2GP-PLYP-D3(BJ)": 6.11, "CCSD(T)": 6.12}, {"member": "e⁻ + ZrCl → Zr⁻ + Cl (X = Cl)", "note": "The doublet of ZrCl lies too close to its quartet to be sure of its spin. One determinant may give only part of the spin–orbit lowering of the free Zr⁻, so thresholds that produce it may be too high.", "ωB97M-V": 4.35, "PBE0-D3(BJ)": 4.4, "r²SCAN-D4": 4.42, "B2GP-PLYP-D3(BJ)": 4.43, "CCSD(T)": 4.17}, {"member": "e⁻ + ZrBr → Zr⁻ + Br (X = Br)", "note": "The spin–orbit shift, which is only rough for a transition metal's ions, is 0.15 eV for this value. The doublet of ZrBr lies too close to its quartet to be sure of its spin. Its own record has more doubts.", "ωB97M-V": 3.61, "PBE0-D3(BJ)": 3.77, "r²SCAN-D4": 3.79, "B2GP-PLYP-D3(BJ)": 3.83, "CCSD(T)": 3.51}, {"member": "e⁻ + ZrI → Zr⁻ + I (X = I)", "note": "The spin–orbit shift, which is only rough for a transition metal's ions, is 0.28 eV for this value. The doublet of ZrI lies too close to its quartet to be sure of its spin. Its own record has more doubts.", "ωB97M-V": 2.82, "PBE0-D3(BJ)": 3.03, "r²SCAN-D4": 2.99, "B2GP-PLYP-D3(BJ)": 3.13, "CCSD(T)": 2.71}, {"member": "e⁻ + Zr(NH2) → Zr⁻ + NH2 (X = NH2, amido)", "note": "The methods disagree on the spin of Zr(NH2): the quartet is lower in PBE0-D3(BJ) and r²SCAN-D4, by up to 0.06 eV. The relaxed Zr(NH2) is taken as the doublet in every method. In the reference determinant of B2GP-PLYP-D3(BJ), Zr(NH2) is a mixture of spins (⟨S²⟩ is 0.93, against 0.75 for a pure doublet), which makes B2GP-PLYP-D3(BJ) less sure. Its own record has more doubts.", "ωB97M-V": 3.67, "PBE0-D3(BJ)": 3.4, "r²SCAN-D4": 3.28, "B2GP-PLYP-D3(BJ)": 3.73, "CCSD(T)": 3.72}, {"member": "e⁻ + Zr(NMe2) → Zr⁻ + NMe2 (X = NMe2, dimethylamido)", "note": "The methods disagree on the spin of Zr(NMe2): the quartet is lower in r²SCAN-D4, by up to 0.06 eV. The relaxed Zr(NMe2) is taken as the doublet in every method. One determinant may give only part of the spin–orbit lowering of the free Zr⁻, so thresholds that produce it may be too high.", "ωB97M-V": 3.13, "PBE0-D3(BJ)": 2.9, "r²SCAN-D4": 2.74, "B2GP-PLYP-D3(BJ)": 3.35, "CCSD(T)": 3.32}, {"member": "e⁻ + Zr(NEtMe) → Zr⁻ + NEtMe (X = NEtMe, ethylmethylamido)", "note": "The methods disagree on the spin of Zr(NEtMe): the quartet is lower in PBE0-D3(BJ) and r²SCAN-D4, by up to 0.09 eV. The relaxed Zr(NEtMe) is taken as the doublet in every method. One determinant may give only part of the spin–orbit lowering of the free Zr⁻, so thresholds that produce it may be too high.", "ωB97M-V": 3.09, "PBE0-D3(BJ)": 2.87, "r²SCAN-D4": 2.71, "B2GP-PLYP-D3(BJ)": 3.31, "CCSD(T)": 3.3}, {"member": "e⁻ + Zr(NEt2) → Zr⁻ + NEt2 (X = NEt2, diethylamido)", "note": "The methods disagree on the spin of Zr(NEt2): the quartet is lower in PBE0-D3(BJ) and r²SCAN-D4, by up to 0.11 eV. The relaxed Zr(NEt2) is taken as the doublet in every method. One determinant may give only part of the spin–orbit lowering of the free Zr⁻, so thresholds that produce it may be too high.", "ωB97M-V": 3.08, "PBE0-D3(BJ)": 2.85, "r²SCAN-D4": 2.69, "B2GP-PLYP-D3(BJ)": 3.31, "CCSD(T)": 3.29}, {"member": "e⁻ + Zr(OH) → Zr⁻ + OH (X = OH, hydroxo)", "note": "In the reference determinant of B2GP-PLYP-D3(BJ), Zr(OH) is a mixture of spins (⟨S²⟩ is 0.98, against 0.75 for a pure doublet), which makes B2GP-PLYP-D3(BJ) less sure. One determinant may give only part of the spin–orbit lowering of the free Zr⁻, so thresholds that produce it may be too high.", "ωB97M-V": 4.89, "PBE0-D3(BJ)": 4.54, "r²SCAN-D4": 4.51, "B2GP-PLYP-D3(BJ)": 4.97, "CCSD(T)": 4.98}, {"member": "e⁻ + Zr(OMe) → Zr⁻ + OCH3 (X = OMe, methoxo)", "note": "In the reference determinant of B2GP-PLYP-D3(BJ), Zr(OMe) is a mixture of spins (⟨S²⟩ is 0.95, against 0.75 for a pure doublet), which makes B2GP-PLYP-D3(BJ) less sure. One determinant may give only part of the spin–orbit lowering of the free Zr⁻, so thresholds that produce it may be too high.", "ωB97M-V": 4.44, "PBE0-D3(BJ)": 4.1, "r²SCAN-D4": 4.02, "B2GP-PLYP-D3(BJ)": 4.64, "CCSD(T)": 4.63}, {"member": "e⁻ + Zr(OEt) → Zr⁻ + OEt (X = OEt, ethoxo)", "note": "In the reference determinant of B2GP-PLYP-D3(BJ), Zr(OEt) is a mixture of spins (⟨S²⟩ is 0.95, against 0.75 for a pure doublet), which makes B2GP-PLYP-D3(BJ) less sure. One determinant may give only part of the spin–orbit lowering of the free Zr⁻, so thresholds that produce it may be too high. Its own record has more doubts.", "ωB97M-V": 4.42, "PBE0-D3(BJ)": 4.09, "r²SCAN-D4": 4.01, "B2GP-PLYP-D3(BJ)": 4.64, "CCSD(T)": 4.64}, {"member": "e⁻ + Zr(OiPr) → Zr⁻ + OiPr (X = OiPr, isopropoxo)", "note": "In the reference determinant of B2GP-PLYP-D3(BJ), Zr(OiPr) is a mixture of spins (⟨S²⟩ is 0.95, against 0.75 for a pure doublet), which makes B2GP-PLYP-D3(BJ) less sure. One determinant may give only part of the spin–orbit lowering of the free Zr⁻, so thresholds that produce it may be too high.", "ωB97M-V": 4.55, "PBE0-D3(BJ)": 4.21, "r²SCAN-D4": 4.13, "B2GP-PLYP-D3(BJ)": 4.76, "CCSD(T)": 4.75}, {"member": "e⁻ + Zr(OtBu) → Zr⁻ + OtBu (X = OtBu, tert-butoxo)", "note": "In the reference determinant of B2GP-PLYP-D3(BJ), Zr(OtBu) is a mixture of spins (⟨S²⟩ is 0.94, against 0.75 for a pure doublet), which makes B2GP-PLYP-D3(BJ) less sure. One determinant may give only part of the spin–orbit lowering of the free Zr⁻, so thresholds that produce it may be too high.", "ωB97M-V": 4.59, "PBE0-D3(BJ)": 4.26, "r²SCAN-D4": 4.18, "B2GP-PLYP-D3(BJ)": 4.82, "CCSD(T)": 4.81}, {"member": "e⁻ + Zr(SH) → Zr⁻ + SH (X = SH, sulfanyl)", "note": "The doublet of Zr(SH) lies too close to its quartet to be sure of its spin. One determinant may give only part of the spin–orbit lowering of the free Zr⁻, so thresholds that produce it may be too high.", "ωB97M-V": 3.12, "PBE0-D3(BJ)": 3.25, "r²SCAN-D4": 3.21, "B2GP-PLYP-D3(BJ)": 3.26, "CCSD(T)": 3.0}], "agreement": {"margin": 0.05, "all methods": {"on_each_member's_sign": {"agree": 19, "disagree": 0}, "on_each_pair's_order": {"agree": 149, "disagree": 15, "too_close_to_tell": 7}}, "PBE0-D3(BJ) against ωB97M-V": {"on_each_member's_sign": {"agree": 19, "disagree": 0}, "on_each_pair's_order": {"agree": 151, "disagree": 10, "too_close_to_tell": 10}, "mean_difference": -0.133, "mean_absolute_difference_as_percent_of_the_mean_size": 6.1, "mean_absolute_difference_in_changes_between_members_as_percent_of_their_mean_size": 20.6}, "r²SCAN-D4 against ωB97M-V": {"on_each_member's_sign": {"agree": 19, "disagree": 0}, "on_each_pair's_order": {"agree": 150, "disagree": 11, "too_close_to_tell": 10}, "mean_difference": -0.216, "mean_absolute_difference_as_percent_of_the_mean_size": 7.4, "mean_absolute_difference_in_changes_between_members_as_percent_of_their_mean_size": 20.8}, "B2GP-PLYP-D3(BJ) against ωB97M-V": {"on_each_member's_sign": {"agree": 19, "disagree": 0}, "on_each_pair's_order": {"agree": 159, "disagree": 1, "too_close_to_tell": 11}, "mean_difference": 0.149, "mean_absolute_difference_as_percent_of_the_mean_size": 4.1, "mean_absolute_difference_in_changes_between_members_as_percent_of_their_mean_size": 9.1}, "CCSD(T) against ωB97M-V": {"on_each_member's_sign": {"agree": 19, "disagree": 0}, "on_each_pair's_order": {"agree": 160, "disagree": 0, "too_close_to_tell": 11}, "mean_difference": 0.0547, "mean_absolute_difference_as_percent_of_the_mean_size": 3.6, "mean_absolute_difference_in_changes_between_members_as_percent_of_their_mean_size": 13.9}}}]}